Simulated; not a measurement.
{"formula": "Mn4Nb2O9", "space_group": "P-3c1", "property": "shifts of the vibrations at Γ with pressure", "method": {"name": "harmonic modes at Γ, from force constants by displacements in r²SCAN+U, in cells with 2% less and more volume, with the shape and atoms relaxed, in the same magnetic order", "program": "The DFT code, with our own scripts for the modes and their slopes", "known_error": "We haven't tested a magnet's slopes against measurement, but in 14 insulators without moments, half of 62 measured slopes, all under 10 cm⁻¹ per GPa, were met within 0.4."}, "notes": ["A Grüneisen parameter is −d ln ν/d ln V, and a slope is that times the frequency over the bulk modulus, both at zero pressure and 0 K.", "In our tests, two codes' Grüneisen parameters differed by up to 0.15 for lines above 170 cm⁻¹, and mostly by up to 0.4 for those from 90 to 150, and none under 90 was compared. For a line near 90 cm⁻¹ that pressure softens fast, they were −5.9 and −4.4.", "Polar modes are taken at their transverse frequencies.", "The remaining notes are on the crystal's structure and ground state.", "In our tests on oxides of divalent Mn or Ni, the gap in r²SCAN with a U was mostly too narrow, by up to 1.8 eV.", "r²SCAN+U can choose the wrong magnetic order, or give one to a crystal that really has none."], "values": {"highest_mode_slope_cm-1_per_GPa": 2.3, "highest_mode_gruneisen_parameter": 0.47, "least_gruneisen_parameter_of_modes_from_50_cm-1": 0.05, "modes": [{"frequency_cm-1": 68, "symmetry": "Eu", "allowed_in": "infrared", "gruneisen_parameter": 1.6, "slope_cm-1_per_GPa": 0.7, "kinetic_energy_and_motion": "Mn 43%, Nb 37%, O 21%"}, {"frequency_cm-1": 71, "symmetry": "Eg", "allowed_in": "Raman", "gruneisen_parameter": 2.9, "slope_cm-1_per_GPa": 1.3, "kinetic_energy_and_motion": "Mn 38%, Nb 35%, O 27%"}, {"frequency_cm-1": 120, "symmetry": "A1g", "allowed_in": "Raman", "gruneisen_parameter": 2.3, "slope_cm-1_per_GPa": 1.8, "kinetic_energy_and_motion": "Mn 96%"}, {"frequency_cm-1": 123, "symmetry": "A2g", "allowed_in": "neither Raman nor infrared", "gruneisen_parameter": 1.8, "slope_cm-1_per_GPa": 1.4, "kinetic_energy_and_motion": "Mn 79%"}, {"frequency_cm-1": 126, "symmetry": "Eg", "allowed_in": "Raman", "gruneisen_parameter": 1.6, "slope_cm-1_per_GPa": 1.3, "kinetic_energy_and_motion": "Nb 66%, Mn 19%, O 16%"}, {"frequency_cm-1": 133, "symmetry": "A1u", "allowed_in": "neither Raman nor infrared", "gruneisen_parameter": 0.5, "slope_cm-1_per_GPa": 0.5, "kinetic_energy_and_motion": "Mn 90%"}, {"frequency_cm-1": 137, "symmetry": "A2u", "allowed_in": "infrared", "gruneisen_parameter": 1.6, "slope_cm-1_per_GPa": 1.5, "kinetic_energy_and_motion": "Mn 63%, Nb 27%"}, {"frequency_cm-1": 145, "symmetry": "Eu", "allowed_in": "infrared", "gruneisen_parameter": 2.7, "slope_cm-1_per_GPa": 2.5, "kinetic_energy_and_motion": "Mn 79%, O 18%"}, {"frequency_cm-1": 147, "symmetry": "A2g", "allowed_in": "neither Raman nor infrared", "gruneisen_parameter": 1.7, "slope_cm-1_per_GPa": 1.6, "kinetic_energy_and_motion": "Nb 62%, Mn 21%, O 16%"}, {"frequency_cm-1": 161, "symmetry": "A2g", "allowed_in": "neither Raman nor infrared", "gruneisen_parameter": 1.3, "slope_cm-1_per_GPa": 1.3, "kinetic_energy_and_motion": "Mn 92%"}, {"frequency_cm-1": 175, "symmetry": "A1u", "allowed_in": "neither Raman nor infrared", "gruneisen_parameter": 2.05, "slope_cm-1_per_GPa": 2.3, "kinetic_energy_and_motion": "Mn 62%, Nb 20%, O 18%"}, {"frequency_cm-1": 175, "symmetry": "A1g", "allowed_in": "Raman", "gruneisen_parameter": 1.63, "slope_cm-1_per_GPa": 1.9, "kinetic_energy_and_motion": "Mn 94%"}, {"frequency_cm-1": 177, "symmetry": "Eu", "allowed_in": "infrared", "gruneisen_parameter": 2.08, "slope_cm-1_per_GPa": 2.4, "kinetic_energy_and_motion": "Mn 49%, Nb 27%, O 24%"}, {"frequency_cm-1": 178, "symmetry": "Eg", "allowed_in": "Raman", "gruneisen_parameter": 1.26, "slope_cm-1_per_GPa": 1.4, "kinetic_energy_and_motion": "Mn 61%, O 39%"}, {"frequency_cm-1": 189, "symmetry": "Eg", "allowed_in": "Raman", "gruneisen_parameter": 1.3, "slope_cm-1_per_GPa": 1.6, "kinetic_energy_and_motion": "Mn 53%, O 46%"}, {"frequency_cm-1": 201, "symmetry": "Eg", "allowed_in": "Raman", "gruneisen_parameter": 1.4, "slope_cm-1_per_GPa": 1.8, "kinetic_energy_and_motion": "Mn 69%, Nb 16%"}, {"frequency_cm-1": 211, "symmetry": "Eu", "allowed_in": "infrared", "gruneisen_parameter": 2.26, "slope_cm-1_per_GPa": 3.1, "kinetic_energy_and_motion": "O 48%, Mn 45%"}, {"frequency_cm-1": 211, "symmetry": "A2u", "allowed_in": "infrared", "gruneisen_parameter": 2.46, "slope_cm-1_per_GPa": 3.4, "kinetic_energy_and_motion": "Mn 85%"}, {"frequency_cm-1": 225, "symmetry": "Eu", "allowed_in": "infrared", "gruneisen_parameter": 1.12, "slope_cm-1_per_GPa": 1.6, "kinetic_energy_and_motion": "Mn 52%, O 31%, Nb 17%"}, {"frequency_cm-1": 235, "symmetry": "Eu", "allowed_in": "infrared", "gruneisen_parameter": 1.86, "slope_cm-1_per_GPa": 2.8, "kinetic_energy_and_motion": "O 53%, Mn 46%"}, {"frequency_cm-1": 237, "symmetry": "Eg", "allowed_in": "Raman", "gruneisen_parameter": 1.66, "slope_cm-1_per_GPa": 2.5, "kinetic_energy_and_motion": "O 57%, Mn 40%"}, {"frequency_cm-1": 240, "symmetry": "Eg", "allowed_in": "Raman", "gruneisen_parameter": 1.47, "slope_cm-1_per_GPa": 2.3, "kinetic_energy_and_motion": "Mn 64%, O 26%"}, {"frequency_cm-1": 258, "symmetry": "Eg", "allowed_in": "Raman", "gruneisen_parameter": 1.72, "slope_cm-1_per_GPa": 2.9, "kinetic_energy_and_motion": "O 57%, Mn 27%, Nb 16%"}, {"frequency_cm-1": 264, "symmetry": "A2u", "allowed_in": "infrared", "gruneisen_parameter": 0.05, "slope_cm-1_per_GPa": 0.1, "kinetic_energy_and_motion": "O 72%, Nb 26%"}, {"frequency_cm-1": 270, "symmetry": "Eu", "allowed_in": "infrared", "gruneisen_parameter": 1.23, "slope_cm-1_per_GPa": 2.1, "kinetic_energy_and_motion": "O 45%, Mn 28%, Nb 27%"}, {"frequency_cm-1": 277, "symmetry": "A1g", "allowed_in": "Raman", "gruneisen_parameter": 1.33, "slope_cm-1_per_GPa": 2.4, "kinetic_energy_and_motion": "Nb 56%, O 40%"}, {"frequency_cm-1": 296, "symmetry": "A1u", "allowed_in": "neither Raman nor infrared", "gruneisen_parameter": 0.9, "slope_cm-1_per_GPa": 1.7, "kinetic_energy_and_motion": "Nb 61%, Mn 31%"}, {"frequency_cm-1": 305, "symmetry": "Eg", "allowed_in": "Raman", "gruneisen_parameter": 1.77, "slope_cm-1_per_GPa": 3.5, "kinetic_energy_and_motion": "O 87%"}, {"frequency_cm-1": 313, "symmetry": "A2g", "allowed_in": "neither Raman nor infrared", "gruneisen_parameter": 2.12, "slope_cm-1_per_GPa": 4.3, "kinetic_energy_and_motion": "O 93%"}, {"frequency_cm-1": 327, "symmetry": "A1g", "allowed_in": "Raman", "gruneisen_parameter": 1.63, "slope_cm-1_per_GPa": 3.5, "kinetic_energy_and_motion": "O 76%, Nb 21%"}, {"frequency_cm-1": 337, "symmetry": "Eu", "allowed_in": "infrared", "gruneisen_parameter": 1.52, "slope_cm-1_per_GPa": 3.3, "kinetic_energy_and_motion": "O 93%"}, {"frequency_cm-1": 349, "symmetry": "Eg", "allowed_in": "Raman", "gruneisen_parameter": 1.48, "slope_cm-1_per_GPa": 3.4, "kinetic_energy_and_motion": "O 77%, Nb 15%"}, {"frequency_cm-1": 350, "symmetry": "A1u", "allowed_in": "neither Raman nor infrared", "gruneisen_parameter": 0.44, "slope_cm-1_per_GPa": 1.0, "kinetic_energy_and_motion": "O 84%"}, {"frequency_cm-1": 355, "symmetry": "Eg", "allowed_in": "Raman", "gruneisen_parameter": 1.57, "slope_cm-1_per_GPa": 3.6, "kinetic_energy_and_motion": "O 86%"}, {"frequency_cm-1": 356, "symmetry": "A2u", "allowed_in": "infrared", "gruneisen_parameter": 1.5, "slope_cm-1_per_GPa": 3.5, "kinetic_energy_and_motion": "O 94%"}, {"frequency_cm-1": 359, "symmetry": "A2g", "allowed_in": "neither Raman nor infrared", "gruneisen_parameter": 0.9, "slope_cm-1_per_GPa": 2.1, "kinetic_energy_and_motion": "O 99%"}, {"frequency_cm-1": 360, "symmetry": "Eu", "allowed_in": "infrared", "gruneisen_parameter": 1.34, "slope_cm-1_per_GPa": 3.1, "kinetic_energy_and_motion": "O 86%"}, {"frequency_cm-1": 362, "symmetry": "Eu", "allowed_in": "infrared", "gruneisen_parameter": 1.57, "slope_cm-1_per_GPa": 3.7, "kinetic_energy_and_motion": "O 92%"}, {"frequency_cm-1": 395, "symmetry": "A2u", "allowed_in": "infrared", "gruneisen_parameter": 1.33, "slope_cm-1_per_GPa": 3.4, "kinetic_energy_and_motion": "O 95%"}, {"frequency_cm-1": 395, "symmetry": "A1g", "allowed_in": "Raman", "gruneisen_parameter": 0.97, "slope_cm-1_per_GPa": 2.5, "kinetic_energy_and_motion": "O 91%"}, {"frequency_cm-1": 407, "symmetry": "A1u", "allowed_in": "neither Raman nor infrared", "gruneisen_parameter": 1.45, "slope_cm-1_per_GPa": 3.8, "kinetic_energy_and_motion": "O 93%"}, {"frequency_cm-1": 428, "symmetry": "Eu", "allowed_in": "infrared", "gruneisen_parameter": 1.24, "slope_cm-1_per_GPa": 3.5, "kinetic_energy_and_motion": "O 97%; stretches Nb–O"}, {"frequency_cm-1": 430, "symmetry": "Eg", "allowed_in": "Raman", "gruneisen_parameter": 1.19, "slope_cm-1_per_GPa": 3.3, "kinetic_energy_and_motion": "O 98%; stretches Nb–O"}, {"frequency_cm-1": 431, "symmetry": "A2g", "allowed_in": "neither Raman nor infrared", "gruneisen_parameter": 1.06, "slope_cm-1_per_GPa": 3.0, "kinetic_energy_and_motion": "O 95%"}, {"frequency_cm-1": 538, "symmetry": "Eg", "allowed_in": "Raman", "gruneisen_parameter": 1.26, "slope_cm-1_per_GPa": 4.4, "kinetic_energy_and_motion": "O 97%"}, {"frequency_cm-1": 538, "symmetry": "Eu", "allowed_in": "infrared", "gruneisen_parameter": 1.27, "slope_cm-1_per_GPa": 4.4, "kinetic_energy_and_motion": "O 97%"}, {"frequency_cm-1": 543, "symmetry": "A2u", "allowed_in": "infrared", "gruneisen_parameter": 1.07, "slope_cm-1_per_GPa": 3.8, "kinetic_energy_and_motion": "O 89%; stretches Nb–O"}, {"frequency_cm-1": 569, "symmetry": "Eu", "allowed_in": "infrared", "gruneisen_parameter": 1.15, "slope_cm-1_per_GPa": 4.2, "kinetic_energy_and_motion": "O 85%; stretches Nb–O"}, {"frequency_cm-1": 573, "symmetry": "Eu", "allowed_in": "infrared", "gruneisen_parameter": 1.15, "slope_cm-1_per_GPa": 4.3, "kinetic_energy_and_motion": "O 83%, Nb 17%; stretches Nb–O"}, {"frequency_cm-1": 600, "symmetry": "Eg", "allowed_in": "Raman", "gruneisen_parameter": 1.15, "slope_cm-1_per_GPa": 4.5, "kinetic_energy_and_motion": "O 88%; stretches Nb–O"}, {"frequency_cm-1": 604, "symmetry": "Eg", "allowed_in": "Raman", "gruneisen_parameter": 1.14, "slope_cm-1_per_GPa": 4.5, "kinetic_energy_and_motion": "O 86%; stretches Nb–O"}, {"frequency_cm-1": 607, "symmetry": "A1g", "allowed_in": "Raman", "gruneisen_parameter": 0.92, "slope_cm-1_per_GPa": 3.6, "kinetic_energy_and_motion": "O 95%; stretches Nb–O"}, {"frequency_cm-1": 607, "symmetry": "A1u", "allowed_in": "neither Raman nor infrared", "gruneisen_parameter": 0.92, "slope_cm-1_per_GPa": 3.6, "kinetic_energy_and_motion": "O 95%; stretches Nb–O"}, {"frequency_cm-1": 634, "symmetry": "A2g", "allowed_in": "neither Raman nor infrared", "gruneisen_parameter": 0.86, "slope_cm-1_per_GPa": 3.5, "kinetic_energy_and_motion": "O 87%; stretches Nb–O"}, {"frequency_cm-1": 706, "symmetry": "A2u", "allowed_in": "infrared", "gruneisen_parameter": 0.64, "slope_cm-1_per_GPa": 2.9, "kinetic_energy_and_motion": "O 99%; stretches Nb–O"}, {"frequency_cm-1": 751, "symmetry": "A1u", "allowed_in": "neither Raman nor infrared", "gruneisen_parameter": 0.48, "slope_cm-1_per_GPa": 2.3, "kinetic_energy_and_motion": "O 94%; stretches Nb–O"}, {"frequency_cm-1": 752, "symmetry": "A2g", "allowed_in": "neither Raman nor infrared", "gruneisen_parameter": 0.49, "slope_cm-1_per_GPa": 2.4, "kinetic_energy_and_motion": "O 95%; stretches Nb–O"}, {"frequency_cm-1": 757, "symmetry": "A1g", "allowed_in": "Raman", "gruneisen_parameter": 0.47, "slope_cm-1_per_GPa": 2.3, "kinetic_energy_and_motion": "O 95%; stretches Nb–O"}], "bulk_modulus_GPa": 154, "percent_change_of_axes_for_1_percent_of_volume": {"a": 0.29, "c": 0.42}}, "measured": ["Measured: bulk modulus 145.9 GPa (powder, high-pressure synchrotron XRD)."], "structure": {"cell": {"a": 5.321, "c": 14.316}, "sites": [["Mn", "4d", "1/3", "2/3", 0.0182], ["Mn", "4d", "1/3", "2/3", 0.3022], ["Nb", "4c", 0, 0, 0.1423], ["O", "6f", 0.2782, 0, 0.25], ["O", "12g", 0.0271, 0.336, 0.9142]], "relaxed_in": "r²SCAN+U (U = 1.7 eV on Mn)", "starting_structure": "a measured one from the Crystallography Open Database"}, "ground_state": {"method": "r²SCAN+U", "program": "dft", "energy_above_hull_meV_per_atom": 0, "magnetic_order": "antiferromagnetic"}, "notes_on_the_results": {"notes": ["A separate calculation of its harmonic spectrum, by frozen waves, found no imaginary mode at its own wavevectors."]}, "run_times": {"this_property": ["r²SCAN+U relaxation in a fixed cell, 5 runs (30 atoms, 144 k-points, spin-polarised): from 35 s (1 step) to 78 s (5 steps) on 16 vCPUs (AMD EPYC), summing to 5.1 min.", "r²SCAN+U finite-difference Γ-point phonons with their ground state, 3 runs (30 atoms, 50 k-points, spin-polarised): 11 to 22 min each on 16 vCPUs, summing to 46 min.", "Together these used 14 vCPU-hours."]}}